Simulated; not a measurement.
{"formula": "CdCO3", "space_group": "R-3c", "property": "relaxed structure and ground state", "method": {"name": "r²SCAN", "program": "ABINIT 10.8.3", "in_general": "The crystal is relaxed with density functional theory in ABINIT, a plane-wave PAW code, using r²SCAN, a meta-GGA functional, with spin. DFT starts from a learned potential's guess (PET-MAD or PET-OMat) where that lies near the starting structure, and from the starting structure too where the guess goes far. A few collinear magnetic orders are tried wherever a moment survives, and the relaxation keeps the starting symmetry unless such an order lowers it. All this is at 0 K, for perfectly ordered crystals, without zero-point energy, spin–orbit coupling, a Hubbard U or long-range dispersion forces. ABINIT's PAW files are the JTH set, which was made with PBE.", "caveats": ["With this program's PAW files, the formation energies of some oxides, nitrides and fluorides lay 0.04 to 0.07 eV per atom from another program's in tests."]}, "structure": {"cell": {"a": 4.944, "c": 16.31}, "sites": [["Cd", "6b", 0, 0, 0], ["C", "6a", 0, 0, 0.25], ["O", "18e", 0.2602, 0, 0.25]], "relaxed_in": "r²SCAN", "starting_structure": "a measured one from the Crystallography Open Database", "before_relaxation": {"space_group": "R-3c", "cell": {"a": 4.92, "c": 16.298}, "sites": [["Cd", "6b", 0, 0, 0], ["C", "6a", 0, 0, 0.25], ["O", "18e", 0.2614, 0, 0.25]]}}, "values": {"volume_Å3_per_atom": 11.51, "density_g_per_cm3": 4.98, "formation_energy_eV_per_atom": -1.503, "band_gap_eV": 3.45, "least_direct_gap_eV": 4.38, "magnetic_order": "none"}, "measured": ["Measured at an unlisted temperature: a = 4.920 Å and c = 16.298 Å (American Mineralogist 46, 1283, 1961; COD 9000100). The relaxed volume is 1.1% larger. In the measured cell, the relaxed fractional coordinates put every atom within 0.01 Å of its measured place."], "notes_on_the_results": {"notes": ["Relaxed CdCO₃: space group R-3c, 10 atoms in the primitive cell, 11.51 Å³ per atom, 4.98 g/cm³", "Neighbours: Cd has 6 O at 2.30 Å [CdO₆ octahedron]. C has 3 O at 1.29 Å. O has 1 C at 1.29 Å and 2 Cd at 2.30 Å. The shortest Cd–Cd distance is 3.94 Å.", "Formation energy: −1.503 eV per atom, from hcp Cd (space group P6_3/mmc), graphite (space group P6_3/mmc) and O₂ molecules.", "Magnetism: no moments survive from a start with parallel spins.", "Band gap (r²SCAN): 3.45 eV, indirect, from the zone-boundary point k = (0, 0.5, 1) to Γ. The least direct gap is 4.38 eV, at Γ. Here k is in the reciprocal axes of the conventional cell."]}, "run_times": {"this_calculation": ["ABINIT, r²SCAN single point, 2 runs (10 atoms): 1.7 min (196 k-points) and 1.9 min (50 k-points, spin-polarised, light settings) on 16 vCPUs (AMD EPYC).", "The learned potential PET-OMat, finite-difference Hessian to precondition DFT's relaxation (10 atoms): 5 s on 4 vCPUs (AMD EPYC).", "ABINIT, r²SCAN relaxation (10 atoms, 50 k-points, 2 steps): 1.8 min on 16 vCPUs (AMD EPYC).", "ABINIT, r²SCAN single point with band energies (10 atoms, 108 k-points, bands at 130 k-points): 3.0 min on 16 vCPUs (AMD EPYC).", "Together these used 2.2 vCPU-hours."]}}